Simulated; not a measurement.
{"formula": "SrTiO3", "space_group": "Pm-3m", "property": "a dopant's or impurity's charge states, levels and formation energy", "of": {"defect": "interstitial Ru"}, "series": ["Guests between the atoms in SrTiO3 (Pm-3m)", "Ru between the atoms in different crystals"], "results": {"r²SCAN": {"method": {"name": "r²SCAN supercell at one k-point, searched from several starting structures in PBEsol, with more supplied afterwards, corrected for its size, and set against HSE06's band edges, with the energies of the states that are stable or nearly so from a larger supercell of 130 atoms", "program": "VASP 6.6.1 for the supercells and the alignment of the band edges, and our DFT code for the host's permittivities, gap in HSE06 and competing phases, with our own scripts for the search, the relaxations and the size correction", "known_error": "As it's run here, against 10 measured levels of interstitials (all in Si or Ge), this method was 0.08 eV off on average, or 7% of the gap (18% at worst), where guessing mid-gap is 27% off. Any that it didn't find in the gap (2) count as at its edge. That passed our mark. As it's run here, against 33 measured levels of 4d and 5d metals on a site (21 in Si or Ge), this method was 0.18 eV off on average, or 14% of the gap (35% at worst), and mostly too high, where guessing mid-gap is 26% off. Any that it didn't find in the gap (5) count as at its edge. That passed our mark. The tests of the method as it's run here weren't blind: the calculation, and our rules for which values count, were refined after results on those cases had been seen, though nothing was fitted to them. Formation energies were checked only for 8 interstitial 3d metals in Si, and were 0.43 eV (16%) from measured ones on average, and mostly too low.", "formation_energies": "They are VASP's, all lowered by 0.30 eV, which is our DFT code's difference from it on single points at a charge of +3, each with its own elements. That is because VASP's PAW files here are lighter. At a charge of +6 the shifted energy still lies about 0.18 eV above our DFT code's. The codes' difference can change with the guest's valence and bonds, so at another charge most of that shift may not apply."}, "values": {"host_band_gap_in_HSE06_eV": 3.33, "stable_charges": [6, 5, 3, 1, 0], "further_charges_may_be_stable": true, "transition_levels": [{"charges": "+6/+5", "above_valence_band_eV": 0.48, "below_conduction_band_eV": 2.85}, {"charges": "+5/+3", "above_valence_band_eV": 1.16, "below_conduction_band_eV": 2.17}, {"charges": "+3/+1", "above_valence_band_eV": 2.03, "below_conduction_band_eV": 1.3}, {"charges": "+1/0", "above_valence_band_eV": 2.52, "below_conduction_band_eV": 0.82}], "formation_energy_with_fermi_level_at_valence_band_top_eV": {"+6": -4.09, "+5": -3.61, "+4": -2.19, "+3": -1.29, "+2": 0.76, "+1": 2.77, "0": 5.28}, "formation_energy_with_fermi_level_in_mid_gap_eV": 3.71, "growth_for_these_energies": {"favours_the_defect": "most", "chemical_potentials_from_elements_at_0_K_eV": {"Ru": 0.0}, "in_equilibrium_with": ["elemental Ru"]}, "unpaired_electrons": {"+6": 2, "+5": 3, "+3": 3, "+1": 1, "0": 0}, "capture_of_a_carrier": {"charge_before": 5, "captures": "electron", "zero_phonon_line_eV": 1.92, "relaxation_energy_eV": 1.31, "mean_phonon_energy_meV": null, "huang_rhys_factor": null, "classical_barrier_to_nonradiative_capture_eV": null, "emission_peak_if_radiative_eV": null, "emission_width_at_300_K_eV": null}}, "bader_charges": {"method": "Bader's partition of r²SCAN's density in our DFT code, on VASP's structures and spins, in units of e. They are usually much smaller than formal charges.", "by_the_cell's_charge": {"+6": {"guest": 2.29, "nearest_neighbours": [{"element": "O", "count": 6, "mean_charge": -1.11, "in_the_perfect_crystal": -1.32}]}, "+5": {"guest": 2.17, "nearest_neighbours": [{"element": "O", "count": 6, "mean_charge": -1.18, "in_the_perfect_crystal": -1.32}]}, "+3": {"guest": 1.33, "nearest_neighbours": [{"element": "O", "count": 4, "mean_charge": -1.19, "in_the_perfect_crystal": -1.32}]}, "+1": {"guest": 0.68, "nearest_neighbours": [{"element": "O", "count": 4, "mean_charge": -1.24, "in_the_perfect_crystal": -1.32}]}, "0": {"guest": 0.37, "nearest_neighbours": [{"element": "Sr", "count": 2, "mean_charge": 1.47, "in_the_perfect_crystal": 1.63}, {"element": "O", "count": 4, "mean_charge": -1.25, "in_the_perfect_crystal": -1.32}]}}}, "second_code": {"method": "Our DFT code repeated the stable states in r²SCAN as single points on VASP's structures and spins, with its own PAW files and its own energies of the elements. It then searched each for a lower electronic state, with the spin free and the atoms held. The structures, the band edges, any change in a larger supercell and any hydrogen-like estimate are taken from the first calculation, so those aren't checked.", "levels_above_valence_band": {"(+6/+5)": {"VASP_eV": 0.48, "dft_eV": 0.56, "difference_as_percent_of_the_gap": 2.1}, "(+5/+3)": {"VASP_eV": 1.16, "dft_eV": 1.22, "difference_as_percent_of_the_gap": 1.7}, "(+3/+1)": {"VASP_eV": 2.03, "dft_eV": 2.07, "difference_as_percent_of_the_gap": 1.2}, "(+1/0)": {"VASP_eV": 2.52, "dft_eV": 2.52, "difference_as_percent_of_the_gap": 0.2}}, "formation_energy_from_the_elements_in_mid_gap": {"VASP_eV": 4.01, "dft_eV": 3.71, "difference_as_percent": -7.5}, "search_by_charge": {"+6": "It found no state more than 0.05 eV lower.", "+5": "It found no state more than 0.05 eV lower.", "+3": "It found no state more than 0.05 eV lower.", "+1": "It found no state more than 0.05 eV lower.", "0": "It found no state more than 0.05 eV lower."}}, "g0w0": {"method": "Our DFT code ran G₀W₀ from r²SCAN, without spin–orbit coupling, on the host's own cell, with a k-mesh of 4×4×4, and on the defect's closed shells, with the supercell's 60 sites and one k-point. A closed shell's quasiparticle gives the level with the atoms held, and our own code corrects that for the cell's size, taking its charge as a point. VASP's energy of the relaxation that follows is added where an electron leaves, and subtracted where one arrives. A level that takes several electrons at once is the mean of its steps. These levels weren't converged in the cell's size or checked against measurements, and a d or f level can depend strongly on the functional from which G₀W₀ starts.", "host's_gap_eV": 3.41, "levels": {"(+1/0)": {"r²SCAN's_level_as_percent_of_HSE06's_gap": 76, "G₀W₀'s_level_above_its_valence_band_eV": 2.62, "as_percent_of_its_gap": 77, "steps": [{"from_charge": 0, "to_charge": 1, "G₀W₀'s_level_with_the_atoms_held_eV": 1.92, "r²SCAN's_relaxation_energy_eV": 0.72, "change_in_a_larger_supercell_eV": -0.02}]}}}}, "HSE06": {"method": {"name": "HSE06 supercell at one k-point, with the atoms relaxed from where r²SCAN left them after a search in PBEsol, and from the structures that were supplied afterwards, and corrected for its size, with r²SCAN's changes of energy in a larger supercell of 130 atoms", "program": "Our DFT code, after the semilocal runs in VASP 6.6.1, with our own scripts for the search, the relaxations and the size correction", "known_error": "As it's run here, against 9 measured levels of interstitials (all in Si or Ge), this method was 0.13 eV off on average, or 12% of the gap (28% at worst), where guessing mid-gap is 26% off. Any that it didn't find in the gap (2) count as at its edge. That missed our pass mark, since it lacked over a fifth of the levels. It gave no value for 1 more. As it's run here, against 33 measured levels of 4d and 5d metals on a site (21 in Si or Ge), this method was 0.12 eV off on average, or 10% of the gap (32% at worst), and mostly too high, where guessing mid-gap is 26% off. Any that it didn't find in the gap (6) count as at its edge. That passed our mark. The tests of the method as it's run here weren't blind: the calculation, and our rules for which values count, were refined after results on those cases had been seen, though nothing was fitted to them."}, "values": {"host_band_gap_eV": 3.33, "stable_charges": [6, 5, 3, 1, 0], "further_charges_may_be_stable": true, "transition_levels": [{"charges": "+6/+5", "above_valence_band_eV": 0.26, "below_conduction_band_eV": 3.07}, {"charges": "+5/+3", "above_valence_band_eV": 0.98, "below_conduction_band_eV": 2.35}, {"charges": "+3/+1", "above_valence_band_eV": 2.05, "below_conduction_band_eV": 1.28}, {"charges": "+1/0", "above_valence_band_eV": 2.65, "below_conduction_band_eV": 0.68}]}}, "DD-RSH-CAM": {"method": {"name": "DD-RSH-CAM supercell at one k-point, with the atoms relaxed from where r²SCAN left them after a search in PBEsol, and from the structures that were supplied afterwards, and corrected for its size, with r²SCAN's changes of energy in a larger supercell of 130 atoms", "program": "Our DFT code, after the semilocal runs in VASP 6.6.1, with our own scripts for the search, the relaxations and the size correction", "known_error": "As it's run here, against 9 measured levels of interstitials (all in Si or Ge), this method was 0.23 eV off on average, or 20% of the gap (54% at worst), and mostly too high, where guessing mid-gap is 26% off. Any that it didn't find in the gap (2) count as at its edge. That missed our pass mark, since it lacked over a fifth of the levels. It gave no value for 1 more. As it's run here, against 31 measured levels of 4d and 5d metals on a site (21 in Si or Ge), this method was 0.17 eV off on average, or 13% of the gap (32% at worst), and mostly too high, where guessing mid-gap is 25% off. Any that it didn't find in the gap (6) count as at its edge. That passed our mark. It gave no value for 2 more. The tests of the method as it's run here weren't blind: the calculation, and our rules for which values count, were refined after results on those cases had been seen, though nothing was fitted to them."}, "values": {"host_band_gap_eV": 4.27, "stable_charges": [5, 3, 2, 1, 0], "further_charges_may_be_stable": true, "transition_levels": [{"charges": "+5/+3", "above_valence_band_eV": 1.21, "below_conduction_band_eV": 3.06}, {"charges": "+3/+2", "above_valence_band_eV": 2.55, "below_conduction_band_eV": 1.72}, {"charges": "+2/+1", "above_valence_band_eV": 2.74, "below_conduction_band_eV": 1.53}, {"charges": "+1/0", "above_valence_band_eV": 3.34, "below_conduction_band_eV": 0.92}], "capture_of_a_carrier": {"charge_before": 2, "captures": "hole", "zero_phonon_line_eV": 2.55, "relaxation_energy_eV": 1.18, "mean_phonon_energy_meV": 74, "huang_rhys_factor": 16.1, "classical_barrier_to_nonradiative_capture_eV": 0.39, "emission_peak_if_radiative_eV": 1.36, "emission_width_at_300_K_eV": 0.74}}}}, "agreement": "The functionals r²SCAN, HSE06 and DD-RSH-CAM agree that this defect can turn positive (a donor level), but not on its charges: in r²SCAN and HSE06 it is stable at a charge of +6, +5, +3, +1 and 0; in DD-RSH-CAM at +5, +3, +2, +1 and 0. A level counts here however deep it is, and needn't dope the crystal. Further charges may be stable in each. Of the levels that can be compared, (+5/+3) differs most: r²SCAN, HSE06 and DD-RSH-CAM put it 35%, 29% and 28% of the way up their gaps, and differ by 7% of the gap. These results aren't independent: they share the structures that were supplied, the hybrids otherwise start from r²SCAN's structures and spins, or from each other's, and try no other charge, and r²SCAN takes HSE06's band edges.", "formation_energy_from_the_elements_in_mid_gap": {"about": "The guest comes from its element at 0 K, and any atom that it replaces returns to its own, so no compound limits their chemical potentials. The Fermi level is in the middle of HSE06's gap, and each method has its own lowest charge there. The elements have r²SCAN's structures and magnetic orders in each method, but for weak moments and moves worth under 0.05 eV, and any change that r²SCAN found in a larger supercell is added in each. Unless it's noted otherwise, the r²SCAN and rev-vdW-DF2 values are VASP's, shifted by our DFT code's difference from it on single points in r²SCAN. The HSE06 value comes from the same code and supercells as its levels, with no dispersion forces. The rev-vdW-DF2 value comes from single points in VASP on r²SCAN's structures and spins, at each charge within 0.5 eV of the lowest in r²SCAN. HSE06's and rev-vdW-DF2's formation energies haven't been checked against measurements. HSE06's value rests on elemental Ru, and a hybrid is poorly suited to a metal with partly filled d bands. The shift of VASP's values is 0.30 eV downwards.", "r²SCAN": {"program": "VASP, shifted towards our DFT code", "charge": 3, "energy_eV": 3.71}, "HSE06": {"program": "our DFT code", "charge": 3, "energy_eV": 3.21, "by_charge_with_fermi_level_at_valence_band_top_eV": {"+6": -4.0, "+5": -3.74, "+3": -1.78, "+1": 2.31, "0": 4.96}}, "rev-vdW-DF2": {"program": "VASP, shifted towards our DFT code", "charge": 3, "energy_eV": 4.2}, "agreement": {"on_the_sign": "they agree", "spread_eV": 0.99, "spread_as_percent_of_the_mean_size": 27}}, "explaining_quantities": {"about": "These are for the first supercell, and the charges that came out stable, except those whose energy is only an estimate. Each functional relaxes from the last one's structure, and stops once it's predicted to gain under 8 meV more (16 in r²SCAN, after its first step), so distances may be a few hundredths of an Å off its own minimum, or still the last one's. One k-point can split bonds that should be equal, by as much as 6% for a soft centre in a narrow gap, and so a splitting of that size doesn't show a real distortion. A guest's move off its site may be false too. Orbitals are Kohn–Sham ones at the supercell's one k-point, which misses the band edges, and count from that functional's own valence-band top with no correction for the cell's charge, so they aren't transition levels. The nearest atoms needn't all be bonded.", "host_band_edges_on_r²SCAN's_structure_with_the_mean_potentials_aligned": {"r²SCAN": {"valence_band_top_eV": 0.0, "conduction_band_bottom_eV": 2.24}, "HSE06": {"valence_band_top_eV": -0.7, "conduction_band_bottom_eV": 2.63}}, "r²SCAN": {"moments_and_shares": "within VASP's atomic spheres", "by_charge": {"+6": {"nearest_atoms_Å": {"O": [1.85, 1.85, 1.85, 1.96, 1.97, 2.08]}, "largest_move_of_a_host_atom_Å": 3.79, "the_cell's_moment_μB": 2, "moment_on_the_guest_μB": 1.31, "highest_filled_orbital": {"eV": 0.01, "percent_on_the_guest": 43}, "lowest_empty_orbital": {"eV": 0.35, "percent_on_the_guest": 49}}, "+5": {"nearest_atoms_Å": {"O": [1.9, 1.92, 1.94, 1.96, 1.96, 2.06]}, "largest_move_of_a_host_atom_Å": 3.78, "the_cell's_moment_μB": 3, "moment_on_the_guest_μB": 1.98, "highest_filled_orbital": {"eV": -0.04, "percent_on_the_guest": 44}, "lowest_empty_orbital": {"eV": 1.48, "percent_on_the_guest": 63}}, "+3": {"nearest_atoms_Å": {"O": [1.94, 1.94, 1.94, 1.94]}, "largest_move_of_a_host_atom_Å": 0.67, "the_cell's_moment_μB": 3, "moment_on_the_guest_μB": 2.1, "highest_filled_orbital": {"eV": 0.05, "percent_on_the_guest": 70}, "lowest_empty_orbital": {"eV": 1.64, "percent_on_the_guest": 68}}, "+1": {"nearest_atoms_Å": {"O": [2.02, 2.02, 2.1, 2.11]}, "largest_move_of_a_host_atom_Å": 0.63, "the_cell's_moment_μB": 1, "moment_on_the_guest_μB": 0.87, "highest_filled_orbital": {"eV": 1.15, "percent_on_the_guest": 77}, "lowest_empty_orbital": {"eV": 2.02, "percent_on_the_guest": 70}}, "0": {"nearest_atoms_Å": {"O": [2.09, 2.09, 2.1, 2.1], "Sr": [2.53, 2.54]}, "largest_move_of_a_host_atom_Å": 0.58, "the_cell's_moment_μB": 0, "highest_filled_orbital": {"eV": 1.66, "percent_on_the_guest": 79}, "lowest_empty_orbital": {"eV": 2.76, "percent_on_the_guest": 2}}}}, "HSE06": {"moments_and_shares": "Hirshfeld's and Voronoi's, in our DFT code", "by_charge": {"+6": {"nearest_atoms_Å": {"O": [1.8, 1.82, 1.82, 1.95, 1.98, 2.13]}, "largest_move_of_a_host_atom_Å": 3.79, "the_cell's_moment_μB": 2, "moment_on_the_guest_μB": 1.27, "highest_filled_orbital": {"eV": -0.19, "percent_on_the_guest": 22}, "lowest_empty_orbital": {"eV": 1.56, "percent_on_the_guest": 43}}, "+5": {"nearest_atoms_Å": {"O": [1.89, 1.89, 1.94, 1.94, 1.97, 2.07]}, "largest_move_of_a_host_atom_Å": 3.77, "the_cell's_moment_μB": 3, "moment_on_the_guest_μB": 1.97, "highest_filled_orbital": {"eV": -0.22, "percent_on_the_guest": 29}, "lowest_empty_orbital": {"eV": 2.64, "percent_on_the_guest": 54}}, "+3": {"nearest_atoms_Å": {"O": [1.92, 1.92, 1.92, 1.92]}, "largest_move_of_a_host_atom_Å": 0.68, "the_cell's_moment_μB": 3, "moment_on_the_guest_μB": 2.06, "highest_filled_orbital": {"eV": -0.03, "percent_on_the_guest": 53}, "lowest_empty_orbital": {"eV": 2.96, "percent_on_the_guest": 58}}, "+1": {"nearest_atoms_Å": {"O": [2.01, 2.01, 2.09, 2.1]}, "largest_move_of_a_host_atom_Å": 0.64, "the_cell's_moment_μB": 1, "moment_on_the_guest_μB": 0.83, "highest_filled_orbital": {"eV": 1.21, "percent_on_the_guest": 68}, "lowest_empty_orbital": {"eV": 3.52, "percent_on_the_guest": 47}}, "0": {"nearest_atoms_Å": {"O": [2.09, 2.09, 2.09, 2.09], "Sr": [2.54, 2.55]}, "largest_move_of_a_host_atom_Å": 0.59, "the_cell's_moment_μB": 0, "highest_filled_orbital": {"eV": 1.88, "percent_on_the_guest": 72}, "lowest_empty_orbital": {"eV": 3.89, "percent_on_the_guest": 1}}}}, "DD-RSH-CAM": {"moments_and_shares": "Hirshfeld's and Voronoi's, in our DFT code", "by_charge": {"+5": {"nearest_atoms_Å": {"O": [1.88, 1.88, 1.93, 1.93, 1.97, 2.08]}, "largest_move_of_a_host_atom_Å": 3.76, "the_cell's_moment_μB": 3, "moment_on_the_guest_μB": 2.09, "highest_filled_orbital": {"eV": -0.35, "percent_on_the_guest": 0}, "lowest_empty_orbital": {"eV": 3.59, "percent_on_the_guest": 55}}, "+3": {"nearest_atoms_Å": {"O": [1.91, 1.91, 1.91, 1.91]}, "largest_move_of_a_host_atom_Å": 0.69, "the_cell's_moment_μB": 3, "moment_on_the_guest_μB": 2.16, "highest_filled_orbital": {"eV": -0.05, "percent_on_the_guest": 50}, "lowest_empty_orbital": {"eV": 3.98, "percent_on_the_guest": 58}}, "+2": {"nearest_atoms_Å": {"O": [1.99, 1.99, 2.0, 2.0]}, "largest_move_of_a_host_atom_Å": 0.69, "the_cell's_moment_μB": 2, "moment_on_the_guest_μB": 1.61, "highest_filled_orbital": {"eV": 1.07, "percent_on_the_guest": 55}, "lowest_empty_orbital": {"eV": 4.19, "percent_on_the_guest": 56}}, "+1": {"nearest_atoms_Å": {"O": [2.0, 2.01, 2.08, 2.08]}, "largest_move_of_a_host_atom_Å": 0.65, "the_cell's_moment_μB": 1, "moment_on_the_guest_μB": 0.87, "highest_filled_orbital": {"eV": 1.36, "percent_on_the_guest": 69}, "lowest_empty_orbital": {"eV": 4.58, "percent_on_the_guest": 35}}, "0": {"nearest_atoms_Å": {"O": [2.09, 2.09, 2.09, 2.09], "Sr": [2.54, 2.55]}, "largest_move_of_a_host_atom_Å": 0.6, "the_cell's_moment_μB": 0, "highest_filled_orbital": {"eV": 2.16, "percent_on_the_guest": 72}, "lowest_empty_orbital": {"eV": 4.82, "percent_on_the_guest": 1}}}}}, "structure": {"host": {"relaxed_in": "r²SCAN", "relaxed_by": "our DFT code", "cell": {"a": 3.907}, "sites": [["Sr", "1a", 0, 0, 0], ["Ti", "1b", 0.5, 0.5, 0.5], ["O", "3c", 0, 0.5, 0.5]], "starting_structure": "a measured one from the Crystallography Open Database"}, "defect_in_r²SCAN": {"supercell_vectors_Å": [[3.907, 7.813, 3.907], [3.907, 3.907, -7.813], [-3.907, 7.813, -3.907]], "the_16_nearest_atoms_from_the_guest_by_charge_Å": {"+6": [["O", 1.84, 0.09, -0.15], ["O", -0.22, -0.01, -1.84], ["O", -1.82, -0.07, 0.35], ["O", -0.09, 1.96, 0.0], ["O", 0.08, -1.97, 0.04], ["O", 0.44, 0.04, 2.04], ["Sr", 1.86, 1.92, -1.96], ["Sr", -1.89, -2.0, -1.9], ["Sr", 1.91, -1.98, -1.92], ["Sr", -1.96, 2.0, -1.88], ["Sr", 1.91, 2.45, 1.42], ["Sr", 1.86, -2.13, 1.92], ["Sr", -1.99, 1.99, 1.97], ["Sr", -2.03, -2.03, 1.96], ["Ti", 1.94, 0.77, 3.15], ["Ti", 3.9, -0.04, 0.03]], "+5": [["O", 1.88, 0.11, -0.23], ["O", -0.21, 0.0, -1.91], ["O", -1.92, -0.09, 0.26], ["O", -0.11, 1.95, -0.01], ["O", 0.08, -1.96, 0.03], ["O", 0.43, 0.05, 2.02], ["Sr", 1.85, 1.92, -1.97], ["Sr", -1.89, -1.96, -1.91], ["Sr", 1.9, -1.96, -1.94], ["Sr", -1.95, 1.97, -1.89], ["Sr", 1.86, -2.12, 1.9], ["Sr", -1.99, 1.98, 1.94], ["Sr", 1.92, 2.46, 1.4], ["Sr", -2.04, -2.02, 1.93], ["Ti", 1.92, 0.77, 3.12], ["Ti", 3.85, -0.03, -0.01]], "+3": [["O", 0.0, 0.0, 1.94], ["O", -0.05, 1.93, -0.01], ["O", 0.01, 0.0, -1.94], ["O", 0.07, -1.94, 0.01], ["Sr", -2.61, -0.04, -0.03], ["Sr", 2.62, 0.03, 0.02], ["Ti", 0.02, 2.05, 2.05], ["Ti", -0.02, -2.05, -2.05], ["Ti", 0.0, -2.06, 2.06], ["Ti", -0.01, 2.05, -2.07], ["O", -1.96, -1.91, -1.86], ["O", 1.97, 1.91, 1.86], ["O", -1.96, -1.96, 1.86], ["O", 1.98, 1.95, -1.87], ["O", -1.93, 1.93, 1.97], ["O", 1.94, -1.93, -1.97]], "+1": [["O", 0.01, -0.03, -2.02], ["O", 0.01, -0.05, 2.02], ["O", -0.04, 2.1, -0.06], ["O", 0.06, -2.11, -0.03], ["Sr", -2.57, -0.1, -0.09], ["Sr", 2.58, 0.0, -0.04], ["Ti", 0.01, 1.92, 1.88], ["Ti", -0.02, -2.03, 1.91], ["Ti", 0.0, 1.96, -2.02], ["Ti", -0.01, -2.02, -2.03], ["O", 1.98, 1.88, 1.81], ["O", -1.94, 1.88, 1.9], ["O", -1.98, -2.0, 1.8], ["O", 1.99, 1.93, -1.89], ["O", -1.98, -1.95, -1.9], ["O", 1.95, -1.96, -2.0]], "0": [["O", -0.02, -2.09, 0.0], ["O", 0.02, 2.09, 0.0], ["O", 0.02, -0.01, 2.1], ["O", -0.02, 0.0, -2.1], ["Sr", 2.53, 0.01, 0.03], ["Sr", -2.54, -0.02, -0.02], ["Ti", 0.01, 1.94, -1.93], ["Ti", -0.01, 1.94, 1.95], ["Ti", -0.01, -1.95, 1.94], ["Ti", 0.0, -1.95, -1.95], ["O", -1.96, 1.89, 1.89], ["O", 1.96, -1.9, -1.89], ["O", 1.98, 1.93, -1.93], ["O", -1.98, -1.94, 1.93], ["O", 1.98, 1.95, 1.94], ["O", -1.98, 1.95, -1.94]]}}}, "notes": {"on all the methods": ["The perfect crystal gains by a distortion that a defect or a carrier set off in another calculation, so it is probably unstable at 0 K. These numbers count from the undistorted form, and a state whose cell has taken up that distortion comes out too low.", "Charges from +6 to 0 were calculated, in a supercell of 60 atoms whose images lie 9.6 Å apart. There, at one mean-value k-point, away from Γ, VASP relaxed 87 defect structures with PBEsol, and then, with r²SCAN, the best at each charge that the defect held. A relaxation stops, often at its first step in the second functional, once it is predicted to gain under 4 meV more in the first or 8 meV in the second (16 after its first step), and that gain is counted. One that runs out of steps may have up to 50 meV left. The size correction (after Kumagai and Oba) uses a static permittivity taken as over 200. In our DFT code's perturbation theory with r²SCAN a polar vibration is imaginary, at 91i cm⁻¹, so the crystal has no static permittivity of its own, and that vibration is taken as real and very soft. Of the structures in PBEsol, 60 began from random places, at charges of +4, +3, +2, +1 and 0, and four of these came to no usable end. Where PBEsol left other forms near the best there, the lowest few were relaxed in r²SCAN too. Last, two in PBEsol began from the best structure of a nearby charge. That stage, with its finds carried to nearby charges, lowered the first supercell's own state by 0.35 eV at +4. After all that, two more structures were supplied, since other runs of ours suggested a lower state or a further stable charge. At +6 and +5 there were two that we had reached by relaxations, at this charge or others, from a structure that our searches by DFT had found for another guest in this crystal. Each was relaxed in r²SCAN in the first supercell and, if it was sound there, in the larger one, which decides. At +6 and +5 it gave the only state that the defect holds by itself in r²SCAN. This study's search in PBEsol hadn't reached +6 and +5. Each form that we had reached so was also tried in PBEsol at any nearby charge where it seemed promising, and only the best were supplied.", "But for what was supplied, only its likeliest places and some random ones were calculated, so a lower one may have been missed.", "A guest that takes a host atom's site, and leaves that atom between the others, can count as this defect too, but the search often misses such forms. The values aren't compared with those of the two as separate defects, which may cost less.", "Only the nearest neighbours are listed, so longer bonds may be left out.", "Every value leaves out spin–orbit coupling, which in r²SCAN narrows the host's gap by 0.02 eV (1%).", "The host was relaxed with its symmetry kept. On a coarser k-mesh that both codes took, VASP's gap with the supercell's PAW files differs from our DFT code's in HSE06 by −0.077 eV (−2.3%), and in DD-RSH-CAM by −0.089 eV (−2.1%). The conduction-band bottom is set by our DFT code's gap, so depths below it from VASP's cells would change by as much against VASP's own.", "DD-RSH-CAM's share of exact exchange comes from the electronic permittivity in r²SCAN, and wasn't made self-consistent. Fitted to the screening in the random-phase approximation on r²SCAN's bands, its inverse range is 1.43 Å⁻¹.", "The search can still miss a lower structure. In 91 settled defects of a random sample, twelve further random starting structures at each charge that they held lowered the least energy at some Fermi level by over 0.1 eV in 11, in r²SCAN's first supercell. The median of those falls was 0.4 eV (17% of the gap), and the largest 1.9 eV. Counting unstable charges too, 27 of 424 states fell by over 0.1 eV. This record's values include no such further random structures.", "At a charge of +4, the stage with random starts replaced the search's earlier state, for a gain of under 0.5 eV. That earlier state didn't go on to any larger supercell or hybrid, where it could be the lower. ", "To scale any error here, 0.1 eV is 3% of this crystal's gap in HSE06. The tests and other runs of ours that the methods' notes cite mostly used earlier builds of the programs."], "on r²SCAN": ["Aligned by the mean electrostatic potential, HSE06's valence-band top lies 0.70 eV below r²SCAN's, and its conduction-band bottom 0.39 eV above r²SCAN's, whose gap is 2.24 eV with the supercell's settings. Unless it is said below, a deep level stays put while those edges move, so its depth changes by that edge's shift.", "With r²SCAN, VASP also relaxed the states that are stable or nearly so in a larger supercell, of 130 atoms whose images lie 12.4 Å apart, and corrected them likewise. That changed their energies by +0.72 eV at +6, −0.13 eV at +5, −0.01 eV at +4, −0.01 eV at +3, −0.04 eV at +2, −0.12 eV at +1 and −0.13 eV at 0. The results include those changes, while the structures and the relaxation that follows a capture are the first cell's. Any other charge takes the change of the nearest one that was repeated. Counting from the valence-band top, the first cell alone gave (+6/+3) at 1.18 eV; (+3/+2) at 2.07 eV; (+2/+1) at 2.08 eV; (+1/0) at 2.53 eV. A still larger cell might move (+6/+5) by up to as much again, either way.", "The level (+5/+3) takes more than one electron at once (negative U), and there the charge +4 lies 0.26 eV higher. The level (+3/+1) takes more than one electron at once, but there the charge +2 lies 0.02 eV higher, so near that a negative U isn't shown.", "At a charge of +1, with one unpaired electron and 79% of the atoms' spin on one Ru, it has 4 O at 2.02 to 2.11 Å. At a charge of +3, with three unpaired electrons and 73% of the atoms' spin on one Ru, it has 4 O at 1.94 Å. At a charge of 0, it has 4 O at 2.10 Å and 2 Sr at 2.54 Å. At a charge of +5, with three unpaired electrons and 71% of the atoms' spin on one Ru, it has 6 O at 1.90 to 2.06 Å, and one Ti atom has moved 3.8 Å away from it. At a charge of +6, with two unpaired electrons and 68% of the atoms' spin on one Ru, it has 6 O at 1.85 to 2.08 Å, and one Ti atom has moved 3.8 Å away from it.", "At a charge of +5 the defect can capture an electron from the conduction-band bottom, which frees 1.92 eV. The atoms then rearrange, by 36.9 amu^½ Å in mass-weighted distance, and give 1.31 eV to phonons, so the emission peaks at 0.61 eV. Of that relaxation, 0.48 eV is the correction for the cell's size, mostly for the ions' polarisation beyond it. The motion and its forces are only those within the cell. An atom moves by 1.5 Å or more, even to the nearest copy of the final structure. Any error in HSE06's gap passes into these energies. So this capture's relaxation may include a step from one well to another, which one pair of parabolas doesn't describe, and no phonon energy, Huang–Rhys factor, barrier or width is given. The two charges' structures weren't found in matching places and orientations, and copies that are alike in the crystal can differ in energy in this supercell at its one k-point. So the final state was relaxed again from its copy nearest the initial structure, and ended 0.08 eV lower. The relaxation above is to the state as first found, and is unsure by at least that difference, which is 6% of it. This capture is at the level (+5/+4), 1.42 eV above the valence-band top and 1.92 eV below the conduction-band bottom. That isn't among the levels above, since the state at a charge of +4 misses being stable by 0.26 eV where it comes nearest. In that state, with two unpaired electrons and 72% of the atoms' spin on one Ru, it has 5 O at 1.91 to 2.05 Å, and one O atom has moved 1.0 Å towards it. This isn't the light of a transition within Ru's own d or f shells, which wasn't calculated. By these energies so much of what the capture frees goes to phonons that it would hardly give light, so its peak is only for information. In our tests of an earlier version of this method in GaN, emission peaks were 0.15 to 0.9 eV too low, or 4 to 26% of its gap. The guest has a host atom's site at a charge of +5 but not at +4, so the zero-phonon line and any relaxation energy include that rearrangement, which a capture may not bring about.", "Where Ru has a partly filled d or f shell, its levels are less sure, since r²SCAN misplaces such a shell. No run was made at a negative charge, since the search stops where PBEsol shows no level of the defect's own for more electrons, so such a state isn't ruled out. At a charge of +6 the correction for the cell's size is 1.1 eV. It takes the charge as a point, and hasn't been tested here at so high a charge, so what rests on that state is less sure than usual. The study stops at a charge of +6, though the defect may have more electrons to lose. So a level may be missing, and the formation energy too high where the Fermi level is low.", "With the Fermi level less than 0.72 eV above the valence-band top its energy is below zero, so it would form until it had pushed the Fermi level back.", "The level (+6/+5) lies inside r²SCAN's own valence band, and would leave the gap if it moved with that edge to HSE06's. In such a compound of Ti, HSE06's gap may be too wide as well as too narrow, and the levels' depths err with it. The edges' error also passes into the formation energies of charged states, and of those with a shallow or localised carrier.", "The chemical potentials rest on energies at 0 K in r²SCAN, by our DFT code, of the elements, the host and any competing phases, each relaxed within its symmetry and searched for lower magnetic states in small cells. Those phases were picked from lists of known and predicted crystals by earlier calculations and learned potentials' estimates, so one may have been missed. Unmeasured cells that seem to be only the host with a little of the guest weren't counted.", "At a charge of +6 and +5 it has in effect taken one Ti's site in the first supercell, so the atom without a site is the host's."], "on HSE06": ["Our DFT code then relaxed the perfect cell and eight of the defect's structures in HSE06, on the same lattice. The perfect cell's atoms hardly moved. The valence-band top is the perfect cell's highest level, moved by HSE06's step from its k-point to the true top, and the gap of 3.3 eV is HSE06's by our DFT code.", "At each structure's end our DFT code searched for a lower electronic state, with the net spin free. The atoms were held in that search, so it can miss a state that is lower only once they have moved. For the states that count it found none more than 0.03 eV lower.", "Last, this hybrid relaxed the defect straight from each supplied structure. At +6 and +5 that gave the state that counts, whose gain on relaxing is from there.", "With r²SCAN, VASP also relaxed the states that are stable or nearly so in a larger supercell, of 130 atoms whose images lie 12.4 Å apart, and corrected them likewise. That changed their energies by +0.72 eV at +6, −0.13 eV at +5, −0.01 eV at +4, −0.01 eV at +3, −0.04 eV at +2, −0.12 eV at +1 and −0.13 eV at 0. HSE06 wasn't run in that cell, and its energies at those charges are given the same changes. A still larger cell might move a level by up to as much again, either way. Any other charge takes the change of the nearest one that was repeated.", "As the Fermi level rises through the gap, the defect's charge goes from +6 to +5, then +3, then +1, then 0. (+6/+5) lies 0.26 eV above the valence-band top and 3.07 eV below the conduction-band bottom. (+5/+3) lies 0.98 eV above the valence-band top and 2.35 eV below the conduction-band bottom. It takes more than one electron at once, but there the charge +4 lies 0.10 eV higher, so near that a negative U isn't shown. (+3/+1) lies 2.05 eV above the valence-band top and 1.28 eV below the conduction-band bottom. It takes more than one electron at once, but there the charge +2 lies 0.00 eV higher, so near that a negative U isn't shown. (+1/0) lies 2.65 eV above the valence-band top and 0.68 eV below the conduction-band bottom. No negative state was found to be stable in the gap.", "Counting from the valence-band top, the study from r²SCAN's energies, in the same gap, has (+6/+5) at 0.48 eV; (+5/+3) at 1.16 eV; (+3/+1) at 2.03 eV; (+1/0) at 2.51 eV.", "At a charge of +3, with three unpaired electrons and 69% of the atoms' spin on one Ru, it has 4 O at 1.92 Å. At a charge of +1, with one unpaired electron and 78% of the atoms' spin on one Ru, it has 4 O at 2.01 to 2.10 Å. At a charge of 0, it has 4 O at 2.09 Å and 1 Sr at 2.54 Å. At a charge of +5, with three unpaired electrons and 66% of the atoms' spin on one Ru, it has 6 O at 1.89 to 2.07 Å, and one Ti atom has moved 3.8 Å away from it. At a charge of +6, with two unpaired electrons and 63% of the atoms' spin on one Ru, it has 6 O at 1.80 to 2.13 Å, and one Ti atom has moved 3.8 Å away from it.", "The defect's own relaxation in HSE06 gained 0.14 eV at +6, 0.09 eV at +5, 0.11 eV at +4, 0.07 eV at +3, 0.06 eV at +2, 0.04 eV at +1 and 0.02 eV at 0.", "The following capture's numbers are only for information, and aren't settled, since one of its two states isn't counted as stable. At a charge of +1 the defect can capture a hole from the valence-band top, which frees 2.05 eV. The atoms then move, by 1.5 amu^½ Å in mass-weighted distance, and give 0.84 eV to phonons, so the emission peaks at 1.21 eV. Of that relaxation, 0.35 eV is the correction for the cell's size, mostly for the ions' polarisation beyond it. The motion and its forces are only those within the cell. By the forces that set off that motion, the phonons' mean energy is 67 meV, and so the Huang–Rhys factor is 12. That makes the band 0.56 eV wide at half its height in the cold, and 0.60 eV at 300 K. The two states' parabolas cross 0.44 eV up, which is the classical barrier to capture without light. Any error in HSE06's gap passes into these energies. This capture is at the level (+2/+1), 2.05 eV above the valence-band top and 1.28 eV below the conduction-band bottom. That isn't among the levels above, since the state at a charge of +2 misses being stable by 0.00 eV where it comes nearest. In that state, with two unpaired electrons and 75% of the atoms' spin on one Ru, it has 4 O at 1.99 Å.", "Where Ru has a partly filled d or f shell, its levels are less sure, since its starting structures and spins come mostly from semilocal functionals, and a hybrid too can misplace such a shell. No run was made at a negative charge, since the search stops where PBEsol shows no level of the defect's own for more electrons, so such a state isn't ruled out. That near the valence-band top, and at so high a charge, (+6/+5) may not lie in the gap at all, given the error of the correction for the cell's size. At a charge of +6 the correction for the cell's size is −1.1 eV. It takes the charge as a point, and hasn't been tested here at so high a charge, so what rests on that state is less sure than usual. The study stops at a charge of +6, though the defect may have more electrons to lose. So a level may be missing where the Fermi level is low.", "In such a compound of Ti, HSE06's gap may be too wide as well as too narrow, and the levels' depths err with it.", "At a charge of +6 and +5 it has in effect taken one Ti's site in the first supercell, so the atom without a site is the host's."], "on DD-RSH-CAM": ["Our DFT code then relaxed the perfect cell and eight of the defect's structures in DD-RSH-CAM, on the same lattice. The perfect cell's atoms hardly moved. The valence-band top is the perfect cell's highest level, moved by DD-RSH-CAM's step from its k-point to the true top, and the gap of 4.3 eV is DD-RSH-CAM's by our DFT code. DD-RSH-CAM's share of exact exchange falls from 100% at short range to 18% at long range, which is the inverse of the crystal's electronic permittivity, and is half way between at 0.3 Å. Where a band edge is made of d levels whose shell isn't full, DD-RSH-CAM's gap can be far too wide: by 1 to 3 eV in the monoxides from MnO to NiO (Liu et al., 2020, J. Phys.: Condens. Matter 32, 015502). In our tests it is 0.7 eV too wide in TiO₂, whose shell is empty, and in LiCoO₂, whose cobalt has no moment, it is 6.5 eV where HSE06 gives 4.2.", "At each structure's end our DFT code searched for a lower electronic state, with the net spin free. The atoms were held in that search, so it can miss a state that is lower only once they have moved. For the states that count it found none more than 0.03 eV lower.", "Last, this hybrid relaxed the defect straight from each supplied structure. At +6 and +5 that gave the state that counts, whose gain on relaxing is from there.", "With r²SCAN, VASP also relaxed the states that are stable or nearly so in a larger supercell, of 130 atoms whose images lie 12.4 Å apart, and corrected them likewise. That changed their energies by +0.72 eV at +6, −0.13 eV at +5, −0.01 eV at +4, −0.01 eV at +3, −0.04 eV at +2, −0.12 eV at +1 and −0.13 eV at 0. DD-RSH-CAM wasn't run in that cell, and its energies at those charges are given the same changes. A still larger cell might move a level by up to as much again, either way. Any other charge takes the change of the nearest one that was repeated.", "As the Fermi level rises through the gap, the defect's charge goes from +5 to +3, then +2, then +1, then 0. (+5/+3) lies 1.21 eV above the valence-band top and 3.06 eV below the conduction-band bottom. It takes more than one electron at once (negative U), and there the charge +4 lies 0.17 eV higher. (+3/+2) lies 2.55 eV above the valence-band top and 1.72 eV below the conduction-band bottom. (+2/+1) lies 2.74 eV above the valence-band top and 1.53 eV below the conduction-band bottom. (+1/0) lies 3.34 eV above the valence-band top and 0.92 eV below the conduction-band bottom. No negative state was found to be stable in the gap.", "Counting from the valence-band top, the study from r²SCAN's energies, in HSE06's gap of 3.3 eV, has (+6/+5) at 0.48 eV; (+5/+3) at 1.16 eV; (+3/+1) at 2.03 eV; (+1/0) at 2.51 eV. That puts (+6/+5) 2.85 eV, (+5/+3) 2.17 eV, (+3/+1) 1.30 eV and (+1/0) 0.82 eV below HSE06's conduction-band bottom.", "At a charge of +2, with two unpaired electrons and 79% of the atoms' spin on one Ru, it has 4 O at 1.99 Å. At a charge of +3, with three unpaired electrons and 72% of the atoms' spin on one Ru, it has 4 O at 1.91 Å. At a charge of +1, with one unpaired electron and 79% of the atoms' spin on one Ru, it has 4 O at 2.00 to 2.08 Å. At a charge of 0, it has 4 O at 2.09 Å and 1 Sr at 2.54 Å. At a charge of +5, with three unpaired electrons and 69% of the atoms' spin on one Ru, it has 6 O at 1.88 to 2.08 Å, and one Ti atom has moved 3.8 Å away from it.", "The defect's own relaxation in DD-RSH-CAM gained 0.42 eV at +6, 0.18 eV at +5, 0.20 eV at +4, 0.13 eV at +3, 0.13 eV at +2, 0.07 eV at +1 and 0.03 eV at 0.", "At a charge of +2 the defect can capture a hole from the valence-band top, which frees 2.55 eV. The atoms then move, by 1.6 amu^½ Å in mass-weighted distance, and give 1.18 eV to phonons, so the emission peaks at 1.36 eV. Of that relaxation, 0.35 eV is the correction for the cell's size, mostly for the ions' polarisation beyond it. The motion and its forces are only those within the cell. By the forces that set off that motion, the phonons' mean energy is 74 meV, and so the Huang–Rhys factor is 16. That makes the band 0.70 eV wide at half its height in the cold, and 0.74 eV at 300 K. The two states' parabolas cross 0.39 eV up, which is the classical barrier to capture without light. Any error in DD-RSH-CAM's gap passes into these energies. Stiff modes rule the phonons' mean energy, so the Huang–Rhys factor is a lower bound. This isn't the light of a transition within Ru's own d or f shells, which wasn't calculated. This hybrid's light, as it's calculated here, wasn't checked against measurement.", "Where Ru has a partly filled d or f shell, its levels are less sure, since its starting structures and spins come mostly from semilocal functionals, and a hybrid too can misplace such a shell. No run was made at a negative charge, since the search stops where PBEsol shows no level of the defect's own for more electrons, so such a state isn't ruled out. At a charge of +5 the correction for the cell's size is −0.4 eV. It takes the charge as a point, and hasn't been tested here at so high a charge, so what rests on that state is less sure than usual.", "The charge +2 is stable by only 0.10 eV, which is within this method's error, so it may not be stable at all.", "The search was cut short on the side of more positive charges, so one that isn't counted may be stable near the valence band.", "At a charge of +5 it has in effect taken one Ti's site in the first supercell, so the atom without a site is the host's."]}, "run_times": ["HSE06 single point, with a search for lower states, in our DFT code, 2 runs (60 to 61 atoms): 207 to 510 s each on 8 vCPUs (AMD EPYC, Intel Xeon).", "HSE06 relaxation, with a search for lower states, in our DFT code, 7 runs (60 to 61 atoms): 83 to 1,361 s each on 8 vCPUs (AMD EPYC, Intel Xeon).", "HSE06 band edges of the host in our DFT code (5 atoms): 6 s on 16 vCPUs (AMD EPYC).", "DD-RSH-CAM single point, with a search for lower states, in our DFT code, 2 runs (60 to 61 atoms): 386 to 807 s each on 8 vCPUs (AMD EPYC, Intel Xeon).", "DD-RSH-CAM relaxation, with a search for lower states, in our DFT code, 7 runs (60 to 61 atoms): 120 to 6,051 s each on 8 vCPUs (AMD EPYC, Intel Xeon).", "DD-RSH-CAM band edges of the host in our DFT code (5 atoms): 7 s on 16 vCPUs (AMD EPYC).", "HSE06 relaxation, with a search for lower states, in our DFT code, 2 runs (61 atoms): 25 to 58 s each on one H100.", "DD-RSH-CAM relaxation, with a search for lower states, in our DFT code, 3 runs (60 to 61 atoms): 25 to 78 s each on one H100.", "HSE06 single point of a reference in our DFT code (2 atoms): 45 s on 8 vCPUs (AMD EPYC).", "r²SCAN single point, with a search for lower states, in our DFT code, 6 runs (60 to 61 atoms): 43 to 141 s each on 8 vCPUs (AMD EPYC, AMD EPYC 9755, Intel Xeon).", "r²SCAN single point of a reference in our DFT code (2 atoms): 10 s on 8 vCPUs (AMD EPYC).", "G₀W₀ of the host in our DFT code (5 atoms): 16 s on 16 vCPUs (Intel Xeon).", "G₀W₀ of a doped supercell in our DFT code (61 atoms): 91 s on 16 vCPUs (Intel Xeon)."]}